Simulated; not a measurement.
{"formula": "K2AgF4", "space_group": "Cmce", "property": "Bader charges", "method": {"name": "r²SCAN, with Bader's analysis of the density", "program": "our DFT code", "known_error": "In our tests on over 100 crystals, our DFT code's and VASP's mean charges of an element differed by 0.01 e in the median, and by about 0.3 e at most, in perchlorates, where our DFT code's match a calculation with all the electrons."}, "notes": ["A Bader charge is not an oxidation state: in a salt it's usually smaller, and in an alloy it also counts how the atoms share the space.", "Our own script averages the atoms' charges, and gives any maximum of the density on a bond between two like atoms of a non-metal or metalloid to those atoms.", "Electrons between the atoms, as in an electride, count as an atom's unless the density has a maximum there.", "The remaining notes are on the crystal's structure and ground state.", "A real form can lie above another if it is made at high pressure or temperature. DFT can also misrank two forms, as r²SCAN puts rutile above anatase, and hcp Co above bcc.", "Without a U, r²SCAN can turn an insulating oxide or halide with moments into a metal.", "r²SCAN can give a metal moments that are too large, or that the real one lacks, and can choose the wrong order."], "caution": "The crystal's structure or ground state is in some doubt; see the notes after the results.", "structure": {"cell": {"a": 5.984, "b": 12.755, "c": 6.447}, "sites": [["K", "8f", 0, 0.1401, 0.4736], ["Ag", "4a", 0, 0, 0], ["F", "8e", 0.25, 0.48, 0.25], ["F", "8f", 0, 0.1642, 0.0634]], "relaxed_in": "r²SCAN", "starting_structure": "a measured one from the Crystallography Open Database"}, "values": {"mean_charges_e": {"K": 0.9, "Ag": 1.21, "F": -0.75}, "mean_basin_volumes_Å3": {"K": 19.9, "Ag": 14.2, "F": 16.3}}, "ground_state": {"method": "r²SCAN", "program": "our DFT code", "energy_above_hull_meV_per_atom": 20, "magnetic_order": "ferromagnetic", "kind_of_order_is_decided_in_this_method": false}, "notes_on_the_results": {"notes": ["The basins leave out 3% of the cell, where the density is under 0.001 electrons per bohr³.", "The remaining notes are on the crystal's structure and ground state.", "The crystal lies 20 meV per atom above another structure of this formula, one from the Materials Project in space group P2_1/c.", "The magnetic order is undecided, since the lowest states are too close to rank with confidence."]}, "run_times": {"this_property": ["Our DFT code, r²SCAN single point with Bader charges (14 atoms, 384 k-points, spin-polarised): 45 s on 16 vCPUs (AMD EPYC)."]}}